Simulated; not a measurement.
{"material": "amorphous SiO₂/largely crystalline HfO₂ with an oxide layer of 75% Ba and 25% Ti", "family": "dipole layers between amorphous silica and largely crystalline hafnia", "design": {"dopant": "Ba", "codopant": "Ti", "share": 25}, "added_cations_1e14_per_cm2": {"Ba": 5.44, "Ti": 1.81}, "method": "Learned potentials made this structure. NEP89 quenched the two films, and PET-MAD relaxed them, and then, with every mass set to 25 u, melted the middle of the stack at 5000 K, held it at 3200 K for 4.5 ps, cooled it to 1400 K in 9 ps and then to 100 K, and relaxed it. r²SCAN at 500 eV (PAW, Γ point, dipole correction) then relaxed it for up to 12 steps, towards 0.12 eV/Å. Atoms tagged 0 stayed where the potentials put them, and those tagged 2 moved as one body. The undoped stacks' and crystalline oxides' values were calculated beforehand in the DFT code, with the same PAW files. A threshold shift is the vacuum step of a blank, which is the same stack with a layer of HfO₂, less this stack's.", "check_against_measurements": "This method missed its check: for six elements, differences between mean shifts were 0.32 V off, where 0.25 was allowed and predicting no change gives 0.44. That supports a large change's direction, and not its size. The other quantities are unchecked. No measured shift was compared for Ba. Measured with Ti alone, in other stacks: about +0.25 V for 1 nm of its oxide (Maeng et al., Applied Physics Letters 96, 082905, 2010).", "limits": "There is no silicon channel, gate metal or fixed charge, and the layer was put at the interface by hand. The potentials have no explicit long-range electrostatics. PET-MAD's energies favour large dipoles more than r²SCAN's do, so it probably exaggerates differences between layers. The slab's free faces can set its gap. The melt's height is fixed by an assumed volume for each oxide, which the added thickness mostly repeats.", "note": "This is one small glass. Its step scatters from glass to glass by 0.6 to 1.2 V, depending on the layer, so only the mean of many is a prediction. A state's shares are as the DFT code divides it among the atoms, and another division would give other shares.", "zero_of_the_shifts": "The blank only adds HfO₂ to HfO₂, which should shift nothing, yet its vacuum step lies 0.26 ± 0.05 V from that of the stack with no layer, for an unknown cause. So the zero of these shifts is unsure by about that much, and those from the blank were mostly more negative than the measured ones.", "threshold_shift_of_all_cells_V": {"mean": -1.033, "standard_error": 0.081, "cells": 127, "mean_from_the_stack_with_no_layer": -0.768}, "r2SCAN": {"vacuum_step_hafnia_less_silica_eV": -0.011, "slab_gap_eV": 3.868, "highest_filled_state_shares": {"O": 0.96, "Si": 0.0, "Hf": 0.04, "Ba": 0.0, "Ti": 0.0}, "lowest_empty_state_shares": {"O": 0.28, "Si": 0.02, "Hf": 0.02, "Ba": 0.02, "Ti": 0.66}, "threshold_shift_V": -1.043, "largest_force_left_eV_per_angstrom": 0.577, "dopants": {"Ba": {"effective_coordination_number": 5.57, "oxygen_bond_angstrom": 2.733, "share_of_its_oxygens_on_Si": 0.45, "share_of_its_oxygens_on_Hf": 0.61}, "Ti": {"effective_coordination_number": 3.66, "oxygen_bond_angstrom": 1.805, "share_of_its_oxygens_on_Si": 0.25, "share_of_its_oxygens_on_Hf": 0.5}}, "Si_O_Si_bridges": 41, "oxygens_on_one_Si": 14, "O_O_bonds": 0}, "structure_from_the_learned_potentials": {"cell_angstrom": [10.5, 10.5, 30.0], "elements": "O Si O O O Si Si Si Si O O Si O O Si O O Si O O O Si O O O O O Si Si Si O O O O O Si O Si O Si O O O Si Si O O O Si Si O O Si O Si O O O O O O Si O O Si O O O O O O Si Hf O O Hf O Hf O Hf O O Hf O Hf O O O O O Hf Hf Hf O O Hf O O O Hf O Hf O Hf O O O O Hf Hf Hf Hf O Hf O O O Hf O O O O O Hf O Hf O O O O Hf O O O O Hf O O O O O Hf O O Ba Ba Ba O O O O O Ba Ba O O Ti Ba O Ti O O", "tags": "000101101000011110101101111000110100010111000001100111101000011001010111222211211122221111112221221122221111221112222112212122111112211121222211111111111111111111", "positions_angstrom": [[9.705, 2.914, 5.565], [5.353, 4.503, 6.976], [2.316, 9.972, 6.09], [6.678, 2.928, 10.297], [0.91, 6.389, 7.906], [8.259, 3.395, 17.249], [5.391, 9.013, 14.094], [0.956, 6.766, 6.306], [9.074, 9.515, 10.973], [6.154, 0.969, 8.171], [7.594, 1.298, 6.003], [10.492, 2.656, 8.715], [0.578, 3.699, 7.62], [7.974, 9.59, 9.69], [5.177, 3.398, 9.832], [1.622, 7.457, 10.175], [2.291, 10.015, 10.409], [9.18, 1.547, 6.342], [5.411, 10.186, 10.385], [6.654, 5.392, 6.596], [2.121, 3.478, 12.29], [2.49, 8.523, 10.999], [1.204, 1.643, 9.093], [8.834, 9.873, 12.482], [2.471, 0.514, 19.266], [4.492, 10.281, 14.251], [6.87, 3.48, 16.422], [7.882, 5.614, 7.602], [3.874, 9.891, 6.626], [2.011, 6.292, 9.091], [5.143, 4.208, 14.353], [6.452, 7.6, 10.35], [5.508, 2.968, 6.459], [3.171, 5.936, 12.351], [10.183, 0.298, 5.992], [0.75, 9.684, 6.555], [4.953, 0.424, 5.924], [7.892, 7.945, 9.633], [9.308, 1.839, 7.94], [2.905, 4.571, 11.457], [10.309, 10.465, 10.511], [4.476, 4.171, 11.092], [0.666, 5.363, 5.483], [6.073, 1.426, 6.606], [3.725, 6.947, 6.789], [9.153, 5.271, 6.757], [5.13, 4.514, 8.597], [2.194, 4.955, 9.994], [2.932, 7.163, 13.377], [10.303, 4.247, 6.299], [4.221, 5.457, 6.331], [9.625, 3.176, 10.007], [1.053, 0.076, 9.506], [6.064, 8.79, 12.59], [8.076, 3.82, 10.22], [3.804, 10.355, 8.19], [1.977, 6.749, 14.584], [2.442, 7.147, 5.853], [4.506, 8.368, 6.552], [0.769, 9.697, 8.188], [0.193, 8.203, 6.089], [3.34, 0.943, 17.922], [4.347, 7.64, 14.058], [7.91, 7.113, 8.252], [4.909, 0.551, 9.14], [2.125, 8.393, 12.598], [7.689, 4.542, 8.823], [4.34, 2.017, 9.609], [3.37, 6.848, 8.385], [4.047, 8.112, 10.981], [9.154, 7.827, 10.692], [5.524, 8.74, 11.07], [0.7, 6.497, 24.078], [0.692, 2.495, 22.51], [0.7, 5.02, 22.694], [4.198, 1.243, 24.091], [3.844, 5.065, 16.71], [0.672, 9.888, 19.598], [2.45, 5.346, 24.51], [0.494, 1.474, 16.668], [7.964, 6.444, 18.55], [9.309, 4.624, 17.015], [5.947, 3.906, 22.984], [5.95, 0.095, 24.517], [0.696, 1.24, 24.09], [7.696, 10.274, 22.696], [2.338, 9.172, 20.865], [2.478, 6.154, 21.22], [7.345, 8.952, 18.478], [9.058, 2.021, 16.996], [7.731, 4.883, 20.228], [4.308, 2.886, 20.272], [7.698, 6.496, 24.081], [4.194, 7.744, 22.503], [0.698, 10.275, 22.689], [9.987, 6.272, 17.887], [2.447, 2.537, 24.465], [7.693, 2.496, 22.505], [0.553, 7.771, 19.048], [7.381, 7.79, 16.87], [5.95, 7.786, 24.458], [7.697, 1.245, 24.089], [4.199, 10.271, 22.702], [2.448, 3.905, 22.989], [4.406, 10.202, 18.0], [3.821, 2.506, 18.219], [4.143, 7.809, 19.252], [1.279, 5.908, 16.949], [5.948, 9.158, 22.986], [9.447, 9.161, 22.975], [4.186, 9.74, 20.027], [0.557, 2.917, 20.242], [9.162, 6.35, 20.684], [4.198, 6.491, 24.086], [2.442, 7.789, 24.456], [9.44, 2.541, 24.467], [7.694, 7.746, 22.496], [0.699, 6.652, 20.701], [6.272, 6.288, 16.124], [9.449, 5.351, 24.508], [4.197, 5.02, 22.695], [6.359, 6.381, 20.601], [9.448, 7.792, 24.446], [4.298, 6.366, 20.543], [4.194, 2.492, 22.505], [2.446, 9.157, 22.981], [10.319, 1.105, 20.135], [3.907, 4.821, 19.329], [9.361, 3.762, 20.91], [6.036, 9.125, 20.868], [7.702, 7.955, 20.223], [9.449, 0.097, 24.506], [5.948, 5.345, 24.509], [9.362, 9.132, 20.753], [5.046, 1.08, 20.244], [2.4, 4.302, 17.909], [2.443, 0.094, 24.509], [0.359, 1.055, 14.746], [7.697, 5.024, 22.693], [0.7, 7.746, 22.492], [5.945, 2.537, 24.46], [9.446, 3.908, 22.99], [5.999, 3.814, 20.875], [0.322, 10.243, 17.673], [10.25, 9.124, 14.392], [6.414, 5.742, 12.833], [3.433, 7.843, 16.794], [7.764, 3.477, 18.811], [10.276, 4.868, 14.237], [6.521, 8.751, 15.234], [0.77, 5.054, 19.322], [1.738, 3.512, 15.866], [3.445, 2.026, 14.283], [7.678, 1.0, 20.041], [1.105, 2.743, 18.282], [2.424, 3.297, 20.881], [5.498, 4.658, 16.016], [10.123, 2.744, 12.822], [2.558, 0.91, 16.531], [1.134, 5.109, 15.216], [9.286, 7.571, 16.454], [8.217, 4.537, 11.618]]}, "structure_after_r2SCAN": {"cell_angstrom": [10.5, 10.5, 30.0], "elements": "O Si O O O Si Si Si Si O O Si O O Si O O Si O O O Si O O O O O Si Si Si O O O O O Si O Si O Si O O O Si Si O O O Si Si O O Si O Si O O O O O O Si O O Si O O O O O O Si Hf O O Hf O Hf O Hf O O Hf O Hf O O O O O Hf Hf Hf O O Hf O O O Hf O Hf O Hf O O O O Hf Hf Hf Hf O Hf O O O Hf O O O O O Hf O Hf O O O O Hf O O O O Hf O O O O O Hf O O Ba Ba Ba O O O O O Ba Ba O O Ti Ba O Ti O O", "tags": "000101101000011110101101111000110100010111000001100111101000011001010111222211211122221111112221221122221111221112222112212122111112211121222211111111111111111111", "positions_angstrom": [[9.705, 2.914, 5.565], [5.353, 4.503, 6.976], [2.316, 9.972, 6.09], [6.633, 2.921, 10.267], [0.91, 6.389, 7.906], [7.434, 3.083, 17.061], [5.11, 8.937, 14.041], [0.956, 6.766, 6.306], [8.76, 9.858, 10.733], [6.154, 0.969, 8.171], [7.594, 1.298, 6.003], [10.492, 2.656, 8.715], [0.578, 3.699, 7.62], [7.898, 9.661, 9.299], [5.129, 3.378, 9.816], [1.537, 7.452, 10.131], [2.131, 10.021, 10.488], [9.18, 1.547, 6.342], [5.38, 10.242, 10.433], [6.654, 5.392, 6.596], [1.965, 3.515, 12.342], [2.35, 8.507, 11.018], [1.204, 1.643, 9.093], [8.209, 10.512, 12.048], [1.617, 0.069, 19.069], [4.335, 10.276, 14.102], [6.036, 3.265, 16.229], [7.882, 5.614, 7.602], [3.874, 9.891, 6.626], [2.011, 6.292, 9.091], [4.719, 4.413, 14.189], [6.327, 7.705, 10.223], [5.508, 2.968, 6.459], [3.119, 5.947, 12.215], [10.183, 0.298, 5.992], [0.75, 9.684, 6.555], [4.953, 0.424, 5.924], [7.784, 8.044, 9.554], [9.308, 1.839, 7.94], [2.797, 4.527, 11.45], [10.163, 10.591, 10.416], [4.372, 4.101, 11.072], [0.666, 5.363, 5.483], [6.073, 1.426, 6.606], [3.725, 6.947, 6.789], [9.153, 5.271, 6.757], [5.13, 4.514, 8.597], [2.146, 4.925, 9.955], [2.707, 7.042, 13.329], [10.303, 4.247, 6.299], [4.221, 5.457, 6.331], [9.599, 3.17, 9.996], [0.979, 0.093, 9.506], [5.905, 8.658, 12.579], [8.045, 3.806, 10.21], [3.804, 10.355, 8.19], [1.802, 6.42, 14.463], [2.442, 7.147, 5.853], [4.506, 8.368, 6.552], [0.769, 9.697, 8.188], [0.193, 8.203, 6.089], [2.522, 0.535, 17.776], [4.056, 7.628, 14.044], [7.91, 7.113, 8.252], [4.909, 0.551, 9.14], [1.936, 8.291, 12.574], [7.689, 4.542, 8.823], [4.297, 2.009, 9.56], [3.37, 6.848, 8.385], [3.922, 8.175, 10.927], [8.882, 8.139, 10.8], [5.398, 8.761, 11.049], [-0.178, 6.111, 23.948], [-0.186, 2.109, 22.38], [-0.178, 4.634, 22.564], [3.32, 0.857, 23.96], [3.028, 4.337, 16.314], [-0.196, 9.511, 19.448], [1.571, 4.96, 24.38], [-0.321, 1.111, 16.503], [7.328, 6.173, 18.465], [8.435, 4.321, 16.746], [5.069, 3.52, 22.854], [5.072, -0.292, 24.387], [-0.182, 0.854, 23.96], [6.818, 9.887, 22.566], [1.461, 8.828, 20.744], [1.588, 5.762, 21.047], [6.607, 8.716, 18.456], [8.219, 1.703, 16.795], [6.902, 4.526, 20.099], [3.456, 2.51, 20.15], [6.82, 6.11, 23.951], [3.316, 7.358, 22.373], [-0.18, 9.889, 22.559], [9.278, 5.892, 17.573], [1.568, 2.15, 24.334], [6.815, 2.11, 22.374], [-0.312, 7.391, 18.889], [6.676, 7.546, 16.916], [5.072, 7.4, 24.328], [6.819, 0.858, 23.958], [3.321, 9.885, 22.571], [1.57, 3.518, 22.858], [3.628, 9.836, 17.887], [2.981, 2.095, 18.105], [3.247, 7.45, 19.174], [0.652, 5.515, 16.758], [5.07, 8.772, 22.856], [8.569, 8.774, 22.844], [3.321, 9.367, 19.943], [-0.315, 2.558, 20.093], [8.278, 5.96, 20.724], [3.32, 6.105, 23.955], [1.564, 7.403, 24.325], [8.562, 2.154, 24.336], [6.816, 7.36, 22.366], [-0.21, 6.269, 20.544], [5.12, 6.323, 16.476], [8.571, 4.965, 24.378], [3.319, 4.634, 22.565], [5.504, 6.007, 20.389], [8.57, 7.405, 24.315], [3.425, 5.987, 20.427], [3.316, 2.106, 22.375], [1.568, 8.771, 22.85], [9.468, 0.742, 19.969], [3.042, 4.478, 19.115], [8.482, 3.35, 20.779], [5.166, 8.742, 20.746], [6.888, 7.583, 20.161], [8.571, -0.29, 24.376], [5.07, 4.958, 24.379], [8.546, 8.751, 20.646], [4.174, 0.715, 20.133], [1.61, 3.852, 17.746], [1.565, -0.292, 24.379], [-0.567, 0.648, 14.619], [6.819, 4.637, 22.563], [-0.178, 7.359, 22.362], [5.067, 2.151, 24.329], [8.568, 3.522, 22.859], [5.136, 3.448, 20.725], [-0.549, 9.909, 17.528], [8.804, 9.028, 14.137], [6.096, 5.656, 12.592], [2.688, 7.592, 16.719], [6.952, 3.178, 18.62], [9.938, 4.83, 14.045], [6.271, 8.605, 15.137], [-0.162, 4.677, 19.145], [0.868, 3.052, 15.63], [3.146, 1.929, 14.426], [6.821, 0.67, 19.947], [0.291, 2.371, 18.129], [1.558, 2.924, 20.72], [4.782, 4.584, 15.91], [9.72, 2.472, 12.858], [1.779, 0.519, 16.361], [0.816, 4.795, 14.985], [8.524, 7.234, 16.268], [8.127, 4.537, 11.598]]}, "run_times": ["melt and quench of 2 cells with the learned potential PET-MAD, 64 runs (162 atoms): 2,388 to 5,431 s each on 4 vCPUs (AMD EPYC, Intel Xeon).", "r²SCAN relaxation, 127 runs (162 atoms): 102 to 823 s each on 16 vCPUs (AMD EPYC, Intel Xeon).", "HSE06 single point, 4 runs (162 atoms): 502 to 1,070 s each on 16 vCPUs (AMD EPYC, Intel Xeon)."]}